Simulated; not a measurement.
{"formula": "Mg2Ru2Ge", "space_group": "P4/mbm", "property": "optical response and colour of a metal", "method": {"name": "r²SCAN", "program": "dft", "known_error": "In our tests on 21 metals, its reflectance near 633 nm missed the measured one by 4 percentage points in the median, but by 19 to 28 in copper, TiN and AuAl₂, and in an earlier test by 38 in VN."}, "notes": ["The spectrum is that of independent particles, without local fields or spin–orbit coupling. The free electrons' damping isn't calculated, but taken as 0.1 eV. The transitions between bands are smeared by 0.1 eV, and their lifetimes, which would smooth peaks and dips, are left out.", "A reflectance is a flat surface's at normal incidence, and the colour is that of its mirror reflection in daylight. They and ε are means over polarisations. The film is free-standing and has that mean ε, and the sunlight is AM1.5G. The sphere is far smaller than the wavelength, and a value for a range is a mean over photon energy. The dip is the lowest clear local minimum from 390 to 750 nm, and its place is only rough.", "These are the figures of the magnetic order that is given, and can change much with that order. The plasma energy and colour can be far off if the moments are false.", "The lowest plasmon is taken as the first energy at which ε₁ rises through zero with an ε₂ under 2, or under 5 if that zero is sharp. The strongest peak of energy loss can lie far higher. Over 8 eV ε₁ often grazes zero, so the plasmon can be many eV wide, and another zero could have counted. Its energy hasn't been tested against measurement."], "caution": "The crystal's structure or ground state is in some doubt; see the notes after the results.", "values": {"unscreened_plasma_energy_of_free_electrons_eV": 3.48, "least_unscreened_plasma_energy_over_polarisations_eV": 2.99, "polarisation_of_plasmon_and_onset": "along c", "lowest_plasmon_eV": 17.31, "interband_onset_eV": null, "reflectance_percent": {"450 nm": 39, "550 nm": 54, "633 nm": 57, "650 nm": 57}, "permittivity_at_633_nm": {"ε1": 8.1, "ε2": 16}, "dip_in_reflectance": {"wavelength_nm": 460, "reflectance_percent": 39}, "interband_ε2": {"0.5 eV": 19, "0.75 eV": 16, "1 eV": 17, "1.25 eV": 16, "1.5 eV": 18, "2 eV": 16, "3 eV": 14, "5 eV": 8.9}, "colour_CIELAB": {"L*": 78, "a*": 1, "b*": 14, "C*": 14}, "sunlight_absorbed_by_an_opaque_piece_percent": 49, "daylight_through_a_10_nm_film_percent": 28, "width_of_hyperbolic_range_eV": 0.25, "absorption_of_a_small_sphere_in_water_um2_per_um3": {"400 to 700 nm": 18, "700 to 1350 nm": 4.0}, "mean_interband_ε2_from_800_to_2500_nm": 17}, "structure": {"cell": {"a": 6.235, "c": 4.278}, "sites": [["Mg", "4g", 0.1654, 0.6654, 0], ["Ru", "4h", 0.3595, 0.8595, 0.5], ["Ge", "2b", 0, 0, 0.5]], "relaxed_in": "r²SCAN", "starting_structure": "a calculated one from the Open Quantum Materials Database"}, "ground_state": {"method": "r²SCAN", "program": "dft", "energy_above_hull_meV_per_atom": 27, "magnetic_order": "ferromagnetic", "kind_of_order_is_decided_in_this_method": false}, "notes_on_the_results": {"notes": ["The free electrons' plasma energy is 3.48 eV (3.0 across c and 4.3 along c). The plasmon is given for light polarised along c, where the crystal conducts best. That polarisation's ε₁ first rises through zero at 2.63 eV, but with an ε₂ of 3.7 that is too damped to count as a plasmon. With such a loss a zero counts only if its width is under a fifth of its energy, and this one's width is 0.64 eV. The lowest zero that is sharp, or has little loss, is the plasmon at 17.31 eV.", "Up to 8 eV, the mean ε₂ of the transitions between bands has a local peak of 5.9 at 7.2 eV. For light polarised along c, the ε₂ of the transitions between bands is already over 1 at 0.3 eV, the lowest energy that is looked at, so no onset is given. A clear window, in which it stays under 1 just above the plasmon, is looked for only where the plasmon lies under 5 eV.", "At 633 nm, by axis, ε is 17 + 20i across c and −10 + 7.0i along c. Depending on the polarisation, it reflects 49% across c and 73% along c, a contrast of 24 points.", "Between 0.5 and 5 eV, a small sphere of it in water absorbs with its most prominent peak at 2.40 eV, where its cross-section for each volume is 29 μm² per μm³ and ε is −2.8 + 3.8i for the polarisation that absorbs most. By 5 eV that cross-section has risen further, to 50. The sphere's plasmon needs ε₁ near −3.5 and a small ε₂.", "From 1.63 eV to 1.88 eV the crystal is hyperbolic: ε₁ is negative for one polarisation and positive for another, and in both larger in size than ε₂. The loss matters least at 1.69 eV, where ε is 18 + 14i across c and −19 + 15i along c. Its lower end is set by the negative ε₁, and just beyond it ε is −20 + 21i along c. Its upper end is set by the positive ε₁, and just beyond it ε is 18 + 18i across c.", "The remaining notes are on the crystal's structure and ground state.", "The magnetic order is undecided, since the lowest states are too close to rank with confidence. DFT often gives a metal weak moments that the real one lacks, so this one's may not be real."]}, "run_times": {"this_property": ["r²SCAN single point with independent-particle optics (10 atoms, 512 k-points, 138 bands, k·p interpolation between the k-points, spin-polarised): 3.9 min on 4 vCPUs (AMD EPYC)."]}}